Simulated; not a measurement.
{"formula": "Mg(OH)2", "space_group": "P-3m1", "property": "the elastic constants, and the bulk, shear and Young's moduli", "method": {"name": "small strains, starting from the crystal as relaxed in PBE+D3", "program": "our DFT code", "run_in": "PBE+D3", "as_run": ["Our DFT code strained the relaxed crystal, in PBE+D3."], "by_quantity": ["bulk modulus: PBE+D3, Hill's mean"], "in_general": "The cell is strained slightly along each independent direction, its atoms are relaxed, and the elastic constants are read from the stresses, in the ground state's own method and magnetic order. The moduli are Hill's means for a dense polycrystal at 0 K. They say how a perfect crystal gives at first, and nothing of when it yields or breaks. Our DFT code, VASP or ABINIT gives the forces and stresses, and our own scripts fit the constants to them. Outside our DFT code they also relax the atoms, and they correct VASP's stress for its cutoff."}, "notes": ["Our DFT code strained the relaxed crystal, in PBE+D3."], "values": {"bulk_modulus_in_GPa": 56, "shear_modulus_in_GPa": 42, "Young's_modulus_in_GPa": 101}, "structure": {"cell": {"a": 3.159, "c": 4.609}, "sites": [["Mg", "1a", 0, 0, 0], ["O", "2d", "1/3", "2/3", 0.2258], ["H", "2d", "1/3", "2/3", 0.436]], "relaxed_in": "PBE+D3", "starting_structure": "a measured one from the Crystallography Open Database"}, "notes_on_the_results": {"notes": ["Elastic constants in GPa (atoms relaxed under strains of about 1%, x along a and y in the plane of a and b): C₁₁ = 164, C₁₂ = 46.1, C₁₃ = 14.2, C₃₃ = 74.4, C₄₄ = 28.8, C₁₄ = −2.0.", "A polycrystal, by Hill's mean: bulk modulus 55.8 GPa, shear modulus 42.1 GPa, Young's modulus 101 GPa, Poisson's ratio 0.20."]}, "run_times": {"this_calculation": ["Our DFT code, PBE+D3 relaxation in a fixed cell for the elastic constants, 5 runs (5 atoms, 486 k-points): from 1 s (1 step) to 19 s (4 steps) on 4 vCPUs (Intel Xeon), summing to 64 s."]}}